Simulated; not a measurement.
{"title": "On fluorinated bixbyite In₂O₃(111), with 3.4 F per nm², one In atom takes 1 acac in exchange for the surface's halide", "sort": "ligand exchange", "process": "A model of a step in thermal atomic layer etching. Materials and reagents are varied systematically, so this pair needn't be a known or workable etch.", "surface": "fluorinated bixbyite In₂O₃(111), with 3.4 F per nm². The reacting atom is one of the top In atoms, chosen for its bonds to F. It starts with 3 O and 3 F as neighbours, of which no F is terminal.", "notation": "Each energy is that of its equation's right side less the left, so it's negative where energy is released. What isn't in square brackets is a gas. acac is acetylacetonate.", "series": [{"series": "On fluorides and fluorinated surfaces, a metal atom takes 1 acac in exchange for the surface's halide", "what_changes": "the surface", "here": "fluorinated bixbyite In₂O₃(111), with 3.4 F per nm²"}, {"series": "On fluorinated bixbyite In₂O₃(111), with 3.4 F per nm², one In atom takes 1 of an anionic ligand in exchange for the surface's halide", "what_changes": "the ligand", "here": "acac"}, {"series": "On fluorinated bixbyite In₂O₃(111), with 3.4 F per nm², one In atom takes one acac after another", "what_changes": "their number", "here": 1}], "method": {"slab": "The slab was cut from the bulk crystal, with 3 trilayers, of which the lowest is held. Some of the top layer's O were each exchanged for two F, at places that were sought with the learned potential PET-MAD and ranked in r²SCAN+rVV10. Its back has the same ending, which is held too. For this record DFT relaxed all but the 43 held atoms of the slab's 126 (In₄₈O₆₆F₁₂), in a periodic cell of 14.32 by 14.32 Å at 120° (1.78 nm²) that is 27.5 Å high.", "dft": "Plane-wave PAW DFT in our DFT code, with a cutoff of 570 eV (around which the plane waves fade out), a 2×2 mesh of k-points shifted from Γ by 0.5 and 0.5 of a step, Gaussian smearing of 0.02 eV and a dipole correction. Each gas is one molecule in a box, at the same cutoff. Structures were converged on r²SCAN+rVV10's own forces, to 0.03 eV/Å unless a doubt says otherwise, by our optimiser, in which a learned potential only chooses the next point. Each energy is then a single point with a search for lower electronic states, magnetic ones included. The values in HSE06-D3(BJ), rev-vdW-DF2, RPBE and ωB97M-V are such single points on r²SCAN+rVV10's structures, and not those methods' own minima or saddles. RPBE has no dispersion term, so can put a state that dispersion binds, as it does a large adsorbed molecule, far too high.", "search": "Each changed surface was searched with the potential PET-MAD-S 1.6, learned from r²SCAN without spin, with D3(BJ) added, in 192 to 576 relaxations from random starts, short hot dynamics, ligands placed anew and hops of anions. Only forms in which every ligand is whole and bonded to the reacting atom, and no other metal atom has moved by over 1.6 Å, were counted. Those counts include a deeper search, from new starts and with more moves of anions, for the surface without its In atom and 3 F. The vacancy was also searched without the limit on moves, which gained 0.1 eV at most. Molecules' shapes and spins were searched with the learned potential OrbMol-v2. DFT relaxed the lowest one or few of each, and its own lowest is given. A lower form may exist."}, "known_errors": ["This sort missed our check against the temperatures at which chlorosilanes and TiCl₄ begin to etch fluoride powders, which tests only an order. Over 17 cases, the energy of an atom's whole removal from one flat face in r²SCAN+rVV10 put 28 of 38 like pairs (74%) in the measured order, where the mark was 75% and chance gives 50%. Those cases rest on seven slabs, and no other ligand or sort of surface was tested.", "A search with twice the effort and another seed led DFT to a form of one of the changed surfaces over 0.1 eV lower in 11 of 46 repeated cases (by up to 1.33 eV). Those repeats were made without any deeper search. On halides, slabs with 1.5 to 2.1 times the atoms changed 12 cases' energies by 0.076 eV on average (2.1% of their mean size), and by at most 0.22. VASP, on the same structures and where it found the same total moments, changed 26 cases' energies by 0.035 eV on average (1.3% of their mean size), and by at most 0.18. A finer k-mesh changed 24 cases' energies by 0.007 eV on average (0.2% of their mean size), and by at most 0.08.", "With two or more ligands on the atom, one search alone can miss a far lower form. ", "Molecules and crystals passed our check of the changes between like cases, against measured or tabulated enthalpies, which include the vibrations that these energies lack. r²SCAN+rVV10's mean errors, with their shares of the enthalpies' mean size, were 0.17 eV (5%) for 19 sublimations of halides, 0.10 eV (9%) for 13 gaseous dimers and adducts, 0.31 eV (33%) for 9 gas reactions that each exchange two to four F for Cl (half of it from InF₃ alone) and 0.33 eV (35%) for 4 reactions that form gaseous acetylacetonates. In the first two groups its values mostly lie above the enthalpies. On r²SCAN+rVV10's structures the four shares were 4, 8, 50 and 52% in HSE06-D3(BJ); 11, 10, 39 and 46% in rev-vdW-DF2; 43, 42, 41 and 53% in RPBE; 4, 5, 35 and 24% in ωB97M-V.", "Energies are electronic ones, extrapolated to no smearing, with no zero-point, thermal or entropy terms and no spin–orbit coupling. They hold for this slab and coverage, and the slab's size wasn't varied for this case.", "These are differences between minima. No barrier was calculated, nor any decomposition of the ligands, and each gas is the one written molecule, though some would condense or form larger ones."], "values": [{"quantity": "energy to take up the last ligand from its acid", "definition": "[the starting surface] + Hacac → [the surface with 1 acac on its In atom and 1 F fewer] + HF", "eV": {"r²SCAN+rVV10": -0.32, "HSE06-D3(BJ)": -0.42, "rev-vdW-DF2": -0.16, "RPBE": 0.74, "ωB97M-V": -0.42}, "agreement": "The 4 methods with dispersion agree on the sign, and span 0.26 eV, or 81% of r²SCAN+rVV10's value. RPBE, without dispersion, has the opposite sign to r²SCAN+rVV10."}, {"quantity": "energy for the atom to leave with its ligands", "definition": "[the surface with 1 acac on its In atom and 1 F fewer] → [the surface without its In atom and 3 F] + InF₂(acac)", "eV": {"r²SCAN+rVV10": 6.02, "HSE06-D3(BJ)": 5.64, "rev-vdW-DF2": 4.91, "RPBE": 2.51, "ωB97M-V": 6.1}, "agreement": "The 4 methods with dispersion agree on the sign, and span 1.19 eV, or 20% of r²SCAN+rVV10's value. RPBE, without dispersion, has the same sign as r²SCAN+rVV10."}, {"quantity": "energy for the atom to leave as its plain halide", "definition": "[the starting surface] → [the surface without its In atom and 3 F] + InF₃", "eV": {"r²SCAN+rVV10": 6.65, "HSE06-D3(BJ)": 6.17, "rev-vdW-DF2": 5.54, "RPBE": 3.88, "ωB97M-V": 6.68}, "agreement": "The 4 methods with dispersion agree on the sign, and span 1.14 eV, or 17% of r²SCAN+rVV10's value. RPBE, without dispersion, has the same sign as r²SCAN+rVV10."}, {"quantity": "energy of the whole removal from this site", "definition": "[the starting surface] + Hacac → [the surface without its In atom and 3 F] + InF₂(acac) + HF", "eV": {"r²SCAN+rVV10": 5.7, "HSE06-D3(BJ)": 5.22, "rev-vdW-DF2": 4.75, "RPBE": 3.25, "ωB97M-V": 5.68}, "agreement": "The 4 methods with dispersion agree on the sign, and span 0.95 eV, or 17% of r²SCAN+rVV10's value. RPBE, without dispersion, has the same sign as r²SCAN+rVV10."}, {"quantity": "energy to take up the last ligand from another reagent", "definition": "[the starting surface] + Sn(acac)₂ → [the surface with 1 acac on its In atom and 1 F fewer] + SnF(acac)", "eV": {"r²SCAN+rVV10": -0.55, "HSE06-D3(BJ)": -0.65, "rev-vdW-DF2": -0.42, "RPBE": 0.17, "ωB97M-V": -0.57}, "agreement": "The 4 methods with dispersion agree on the sign, and span 0.23 eV, or 42% of r²SCAN+rVV10's value. RPBE, without dispersion, has the opposite sign to r²SCAN+rVV10."}, {"quantity": "energy of the whole removal from this site by that reagent", "definition": "[the starting surface] + Sn(acac)₂ → [the surface without its In atom and 3 F] + InF₂(acac) + SnF(acac)", "eV": {"r²SCAN+rVV10": 5.47, "HSE06-D3(BJ)": 4.99, "rev-vdW-DF2": 4.49, "RPBE": 2.69, "ωB97M-V": 5.53}, "agreement": "The 4 methods with dispersion agree on the sign, and span 1.04 eV, or 19% of r²SCAN+rVV10's value. RPBE, without dispersion, has the same sign as r²SCAN+rVV10."}], "notes": ["In the search for the surface with 1 acac on its In atom and 1 F fewer, the learned potential met a form 0.11 eV below its own lowest, in which a ligand was no longer bonded to the reacting atom, and which DFT didn't calculate. That form was passed over, so the state may be metastable.", "With 1 acac, 1 of the surface's own F has gone to a new site, and that state's energy includes this, on which the methods can differ much."], "states": {"about": "All of these are r²SCAN+rVV10's, unless a key names another method. An atom's number is its place in the cell, and a bonded neighbour is any atom within about 1.3 times the sum of the covalent radii. A slab's gap and edges are those of the whole thin slab at its k-points, surface states and underside included, so they aren't the material's own. Those points omit Γ, so they can overstate even the slab's gap, and serve only to compare states. Where a molecule has no bound empty level, its LUMO is a state of its box. The dipole is the whole cell's, and is positive where its positive end is on top. Numbers differ from state to state. Positions are those of the reacting atom, its ligands and their bonded neighbours, or of the atoms around a vacancy, with the vacuum along +z.", "each": [{"state": "the starting surface", "formula": "In₄₈O₆₆F₁₂", "bonded_neighbours_Å": {"In102": "O85 2.11, O86 2.11, O84 2.11, F122 2.22, F123 2.22, F121 2.22"}, "bonds_that_tie_it_to_the_surface_Å": {"In102": [2.11, 2.11, 2.11, 2.22, 2.22, 2.22]}, "bader_charges_e": {"In102": 2.03}, "gap_eV": {"r²SCAN+rVV10": 1.99, "HSE06-D3(BJ)": 2.96}, "band_edges_from_the_vacuum_eV": {"r²SCAN+rVV10": {"highest_filled": -7.25, "lowest_empty": -5.26}, "HSE06-D3(BJ)": {"highest_filled": -7.94, "lowest_empty": -4.98}}, "dipole_e_Å": 0.04, "positions_Å": "O84 15.99 0.97 12.30; O85 14.33 -1.93 12.30; O86 12.65 0.96 12.30; In102 14.32 0.00 13.16; F121 14.38 1.89 14.32; F122 12.66 -0.89 14.32; F123 15.92 -0.99 14.32"}, {"state": "the surface with 1 acac on its In atom and 1 F fewer", "formula": "In₄₈C₅H₇O₆₈F₁₁", "other_starts_relaxed_by_dft_lie_higher_by_eV": [0.0, 0.0, 0.0], "bonded_neighbours_Å": {"In102": "O85 2.09, O84 2.10, O86 2.11, O126 2.32, F122 2.20, F121 2.22"}, "bonds_that_tie_it_to_the_surface_Å": {"In102": [2.09, 2.1, 2.11, 2.2, 2.22]}, "ligands'_bonds_to_metal_atoms_Å": ["acac: O126–In102 2.32, O126–In109 2.30, O132–In109 2.19"], "rise_from_its_starting_place_Å": 0.03, "bader_charges_e": {"In102": 2.01, "O126": -1.27, "O132": -1.25, "sum over the ligands": -0.68}, "gap_eV": {"r²SCAN+rVV10": 2.02, "HSE06-D3(BJ)": 2.98}, "band_edges_from_the_vacuum_eV": {"r²SCAN+rVV10": {"highest_filled": -6.45, "lowest_empty": -4.43}, "HSE06-D3(BJ)": {"highest_filled": -7.13, "lowest_empty": -4.15}}, "dipole_e_Å": 0.85, "positions_Å": "O84 15.98 0.91 12.31; O85 14.32 -1.93 12.29; O86 12.69 1.00 12.34; In102 14.32 -0.04 13.19; In109 16.23 2.82 13.36; F121 12.65 -0.92 14.34; F122 15.87 -1.06 14.39; O126 14.61 1.77 14.62; C127 14.24 2.07 15.84; C128 13.30 1.13 16.50; C129 14.62 3.23 16.50; C130 15.47 4.27 16.07; C131 15.59 5.51 16.90; O132 16.16 4.26 15.00; H133 13.63 0.10 16.37; H134 13.18 1.35 17.56; H135 12.32 1.23 16.02; H136 14.17 3.37 17.47; H137 15.07 5.44 17.85; H138 16.64 5.74 17.06; H139 15.17 6.35 16.33"}, {"state": "Hacac", "formula": "C₅H₈O₂", "bonded_neighbours_Å": {"H1": "O8 1.03"}, "bader_charges_e": {"H1": 0.65, "O8": -1.2}}, {"state": "HF", "formula": "HF", "bonded_neighbours_Å": {"H1": "F2 0.92"}, "bader_charges_e": {"H1": 0.72, "F2": -0.72}}, {"state": "the surface without its In atom and 3 F", "formula": "In₄₇O₆₆F₉", "other_starts_relaxed_by_dft_lie_higher_by_eV": [0.38, 0.4, 0.47], "bonded_neighbours_Å": {"O86": "In110 2.06, In61 2.08, In100 2.13", "O85": "In109 2.06, In59 2.08, In101 2.13", "O84": "In108 2.06, In60 2.08, In99 2.13", "F120": "In110 2.12, In101 2.21", "F121": "In109 2.12, In99 2.21", "In110": "O86 2.06, O92 2.15, O89 2.15, O117 2.16, F120 2.12", "In109": "O85 2.06, O91 2.15, O88 2.15, O119 2.16, F121 2.12", "In108": "O84 2.06, O90 2.15, O87 2.15, O118 2.16, F122 2.12"}, "gap_eV": {"r²SCAN+rVV10": 1.71, "HSE06-D3(BJ)": 2.71}, "dipole_e_Å": 0.43, "positions_Å": "O84 16.06 0.93 12.23; O85 14.26 -1.97 12.23; O86 12.65 1.04 12.23; In108 16.14 2.71 13.27; In109 15.75 -2.93 13.27; In110 11.07 0.22 13.27; F120 12.13 -1.15 14.48; F121 16.41 -1.32 14.48"}, {"state": "InF₂(acac)", "formula": "InC₅H₇O₂F₂", "bonded_neighbours_Å": {"In1": "F3 1.94, F2 1.94, O10 2.09, O4 2.09"}, "bader_charges_e": {"In1": 2.05, "F2": -0.72, "F3": -0.72, "O4": -1.22, "O10": -1.22}, "homo_lumo_gap_eV": {"r²SCAN+rVV10": 3.87, "HSE06-D3(BJ)": 4.7}, "positions_Å": "In1 7.32 9.63 8.14; F2 6.75 9.37 9.97; F3 5.99 9.95 6.76; O4 8.86 11.04 8.03; C5 10.07 10.76 7.73; C6 10.99 11.95 7.74; C7 10.58 9.50 7.40; C8 9.89 8.29 7.33; C9 10.62 7.04 6.95; O10 8.64 8.11 7.56; H11 10.61 12.69 7.03; H12 10.96 12.41 8.73; H13 12.01 11.69 7.49; H14 11.64 9.46 7.17; H15 10.51 6.31 7.75; H16 10.15 6.61 6.06; H17 11.68 7.22 6.75"}, {"state": "InF₃", "formula": "InF₃", "bonded_neighbours_Å": {"In1": "F4 1.92, F3 1.92, F2 1.92"}, "bader_charges_e": {"In1": 2.05, "F4": -0.68}}, {"state": "Sn(acac)₂", "formula": "SnC₁₀H₁₄O₄", "bonded_neighbours_Å": {"Sn1": "O8 2.15, O22 2.15, O2 2.26, O16 2.26"}, "bader_charges_e": {"Sn1": 1.45, "O22": -1.25}}, {"state": "SnF(acac)", "formula": "SnC₅H₇O₂F", "bonded_neighbours_Å": {"Sn1": "F2 1.96, O9 2.13, O3 2.13"}, "bader_charges_e": {"Sn1": 1.44, "F2": -0.76, "O9": -1.25}}]}, "run_times": ["r²SCAN+rVV10 relaxation in our DFT code, with the learned potential PET-MAD choosing the steps, 13 runs (122 to 139 atoms): 87 to 286 s each on 16 vCPUs (AMD EPYC).", "r²SCAN+rVV10 single point in our DFT code, with a search for lower electronic states, 13 runs (122 to 139 atoms): 194 to 337 s each on 16 vCPUs (AMD EPYC).", "search for low forms with the learned potential PET-MAD and D3(BJ), 5 runs (122 to 139 atoms): 2,041 to 3,901 s each on 16 vCPUs (AMD EPYC, Intel Xeon).", "search for low forms with the learned potential PET-MAD and D3(BJ) (126 atoms): 1,986 s on 32 vCPUs (AMD EPYC).", "rev-vdW-DF2 single point in our DFT code, with a search for lower electronic states, 4 runs (122 to 139 atoms): 163 to 205 s each on 16 vCPUs (AMD EPYC).", "RPBE single point in our DFT code, with a search for lower electronic states, 4 runs (122 to 139 atoms): 143 to 196 s each on 16 vCPUs (AMD EPYC).", "HSE06-D3(BJ) single point in our DFT code, with a search for lower electronic states, 3 runs (122 to 139 atoms): 30 to 39 s each on one H200.", "ωB97M-V single point in our DFT code, with a search for lower electronic states, 3 runs (122 to 139 atoms): 99 to 117 s each on one H200.", "search for a molecule's low forms with the learned potential OrbMol-v2, 6 runs (2 to 29 atoms): 16 to 932 s each on 8 vCPUs (AMD EPYC).", "r²SCAN+rVV10 relaxation of a molecule in our DFT code, with the learned potential OrbMol-v2 choosing the steps, 6 runs (2 to 29 atoms): 12 to 823 s each on 16 vCPUs (AMD EPYC).", "r²SCAN+rVV10 single point of a molecule in our DFT code, with a search for lower electronic states, 4 runs (2 to 16 atoms): 32 to 53 s each on 8 vCPUs (AMD EPYC).", "rev-vdW-DF2 single point of a molecule in our DFT code, with a search for lower electronic states, 4 runs (2 to 16 atoms): 18 to 34 s each on 8 vCPUs (AMD EPYC).", "RPBE single point of a molecule in our DFT code, with a search for lower electronic states, 4 runs (2 to 16 atoms): 9 to 20 s each on 8 vCPUs (AMD EPYC).", "HSE06-D3(BJ) single point of a molecule in our DFT code, with a search for lower electronic states, 3 runs (15 to 29 atoms): 13 to 19 s each on one H200.", "ωB97M-V single point of a molecule in our DFT code, with a search for lower electronic states, 3 runs (15 to 29 atoms): 21 to 29 s each on one H200.", "HSE06-D3(BJ) single point of a molecule in our DFT code, with a search for lower electronic states, 2 runs (2 to 4 atoms): 19 to 23 s each on 8 vCPUs (AMD EPYC).", "ωB97M-V single point of a molecule in our DFT code, with a search for lower electronic states, 2 runs (2 to 4 atoms): 58 to 66 s each on 8 vCPUs (AMD EPYC).", "HSE06-D3(BJ) single point in our DFT code, with a search for lower electronic states (122 atoms): 34 s on one H100.", "ωB97M-V single point in our DFT code, with a search for lower electronic states (122 atoms): 114 s on one H100.", "r²SCAN+rVV10 single point of a molecule in our DFT code, with a search for lower electronic states, 2 runs (17 to 29 atoms): 47 to 50 s each on 16 vCPUs (AMD EPYC).", "rev-vdW-DF2 single point of a molecule in our DFT code, with a search for lower electronic states, 2 runs (17 to 29 atoms): 32 to 43 s each on 16 vCPUs (AMD EPYC).", "RPBE single point of a molecule in our DFT code, with a search for lower electronic states, 2 runs (17 to 29 atoms): 17 to 23 s each on 16 vCPUs (AMD EPYC).", "HSE06-D3(BJ) single point of a molecule in our DFT code, with a search for lower electronic states (17 atoms): 11 s on one H100.", "ωB97M-V single point of a molecule in our DFT code, with a search for lower electronic states (17 atoms): 20 s on one H100."]}